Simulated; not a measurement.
{"material": "amorphous SiO₂/largely crystalline HfO₂ with an oxide layer of V, at 3.6×10¹⁴ cations/cm²", "family": "thinner and thicker dipole layers between amorphous silica and largely crystalline hafnia", "design": {"dopant": "V", "codopant": null, "share": 50, "cations": 4}, "added_cations_1e14_per_cm2": {"V": 3.63}, "method": "Learned potentials made this structure. NEP89 quenched the two films, and PET-MAD relaxed them, and then, with every mass set to 25 u, melted the middle of the stack at 5000 K, held it at 3200 K for 4.5 ps, cooled it to 1400 K in 9 ps and then to 100 K, and relaxed it. r²SCAN at 500 eV (PAW, Γ point, dipole correction) then relaxed it for up to 12 steps, towards 0.12 eV/Å. Atoms tagged 0 stayed where the potentials put them, and those tagged 2 moved as one body. The undoped stacks' and crystalline oxides' values were calculated beforehand in the DFT code, with the same PAW files. A threshold shift is the vacuum step of a blank, which is the same stack with a layer of HfO₂, less this stack's. The blank's layer has as many cations as this one. What HSE06 adds to the blank is taken from a blank with eight. No cell was tested for whether bonds still join the silica to the hafnia.", "check_against_measurements": "At this dose the method failed its check. With La, Al and Y, mean shifts from the blank were 0.165 V off, where predicting no shift gives 0.166, though the three came out in the measured order. From the stack with no layer, which wasn't the check's zero, they were 0.05 V off. The measured values were interpolated or scaled from other doses, and the other elements and quantities are unchecked at this one. No measured shift was compared for V.", "limits": "There is no silicon channel, gate metal or fixed charge, and the layer was put at the interface by hand. The potentials have no explicit long-range electrostatics. PET-MAD's energies favour large dipoles more than r²SCAN's do, so it probably exaggerates differences between layers. The slab's free faces can set its gap. The melt's height is fixed by an assumed volume for each oxide, which the added thickness mostly repeats.", "note": "This is one small glass. Its step scatters from glass to glass by 0.6 to 1.2 V, depending on the layer, so only the mean of many is a prediction. A state's shares are as the DFT code divides it among the atoms, and another division would give other shares.", "zero_of_the_shifts": "The blank only adds HfO₂ to HfO₂, which should shift nothing, yet its vacuum step lies 0.21 ± 0.05 V from that of the stack with no layer, for an unknown cause. So the zero of these shifts is unsure by about that much, and those from the blank were mostly more negative than the measured ones. This layer's mean shift is negative from the blank and positive from the stack with no layer, so the calculation doesn't show which way it moves a threshold.", "threshold_shift_of_all_cells_V": {"mean": -0.183, "standard_error": 0.064, "cells": 127, "mean_from_the_stack_with_no_layer": 0.032}, "r2SCAN": {"vacuum_step_hafnia_less_silica_eV": -2.142, "slab_gap_eV": 1.588, "highest_filled_state_shares": {"O": 0.96, "Si": 0.0, "Hf": 0.03, "V": 0.02}, "lowest_empty_state_shares": {"O": 0.22, "Si": 0.0, "Hf": 0.03, "V": 0.76}, "threshold_shift_V": 0.695, "largest_force_left_eV_per_angstrom": 0.105, "dopants": {"V": {"effective_coordination_number": 3.8, "oxygen_bond_angstrom": 1.727, "share_of_its_oxygens_on_Si": 0.12, "share_of_its_oxygens_on_Hf": 0.69}}, "Si_O_Si_bridges": 47, "oxygens_on_one_Si": 2, "O_O_bonds": 0}, "structure_from_the_learned_potentials": {"cell_angstrom": [10.5, 10.5, 28.0], "elements": "O Si O O O O Si O O O Si O O Si O O Si Si Si O O Si O O O Si Si O Si O O O Si O O Si Si O O Si O Si O Si O O O O Si Si O O Si O O Si O O Si O O O O O O O Si O O O Si O O O Hf O O O O O Hf O O Hf O O Hf O O O Hf O O O Hf O O O Hf O Hf O O O O O O O O O O O Hf O O Hf Hf Hf O O Hf O O Hf Hf Hf Hf Hf Hf Hf O O O Hf Hf Hf O O O O O O Hf O O O O O O O V O O O V V V O", "tags": "01001000101100110111010010110011010010011000100000010010000101110110111111221222111211221221211221211122211212222211212222212122211111112111121211111111111111", "positions_angstrom": [[7.891, 5.193, 6.341], [9.323, 1.801, 10.397], [6.822, 0.282, 8.071], [1.609, 0.13, 8.021], [1.754, 1.426, 10.391], [0.536, 1.276, 5.9], [8.693, 3.921, 7.005], [8.406, 7.182, 8.042], [3.469, 8.76, 11.958], [0.491, 7.145, 7.934], [8.868, 4.686, 10.107], [7.798, 1.744, 9.882], [2.058, 3.404, 5.391], [9.74, 7.282, 8.981], [9.727, 6.086, 10.117], [7.037, 8.86, 9.927], [4.563, 2.6, 8.279], [2.142, 7.88, 11.603], [3.704, 3.946, 10.793], [7.344, 5.006, 10.526], [5.439, 8.671, 7.774], [9.859, 9.356, 11.212], [3.94, 5.146, 5.252], [1.858, 6.798, 5.661], [2.955, 4.983, 9.807], [4.308, 0.776, 5.951], [5.984, 5.818, 10.878], [0.829, 8.888, 11.724], [6.03, 9.64, 8.924], [7.02, 7.79, 5.868], [5.946, 9.601, 12.193], [3.805, 0.81, 12.003], [7.302, 1.797, 8.337], [9.802, 8.732, 9.7], [4.41, 7.724, 5.506], [0.564, 7.515, 6.338], [7.022, 8.561, 11.533], [9.622, 7.086, 5.71], [4.414, 2.258, 5.202], [2.44, 1.675, 11.892], [9.675, 0.501, 11.319], [1.221, 1.483, 8.824], [6.127, 2.892, 8.377], [3.434, 6.524, 5.988], [4.979, 4.686, 11.495], [3.928, 3.719, 7.325], [5.436, 10.142, 5.594], [4.317, 1.161, 7.542], [8.194, 6.815, 6.462], [3.628, 3.622, 5.736], [8.135, 2.38, 7.053], [1.895, 6.64, 12.626], [0.884, 2.815, 6.32], [3.536, 6.479, 7.598], [10.123, 1.557, 9.013], [1.424, 10.497, 6.399], [8.848, 4.271, 8.566], [2.868, 0.084, 5.663], [5.616, 8.594, 6.157], [9.501, 3.374, 10.913], [0.703, 9.109, 6.081], [6.488, 7.046, 11.821], [2.789, 3.264, 11.934], [4.798, 10.091, 9.905], [10.112, 3.799, 6.232], [4.059, 2.693, 9.797], [3.498, 6.407, 9.233], [1.507, 2.741, 7.836], [5.084, 6.497, 9.687], [8.564, 8.755, 12.028], [4.489, 9.934, 11.514], [2.514, 7.45, 10.035], [4.915, 9.205, 17.11], [6.625, 8.771, 18.897], [10.118, 0.707, 21.268], [8.371, 10.091, 20.982], [10.169, 1.028, 19.026], [6.619, 9.769, 22.793], [8.369, 7.367, 20.79], [8.366, 2.118, 20.782], [10.231, 5.201, 17.179], [4.673, 3.754, 16.976], [0.08, 10.478, 15.259], [4.868, 8.622, 22.371], [1.382, 6.472, 17.316], [8.575, 3.757, 16.911], [1.367, 8.623, 22.374], [1.367, 4.845, 20.984], [4.702, 1.264, 17.111], [4.867, 10.092, 20.979], [8.367, 3.368, 22.368], [6.636, 3.52, 18.665], [8.368, 4.842, 20.982], [2.87, 5.589, 15.303], [8.351, 7.631, 18.654], [3.119, 2.076, 22.738], [3.122, 7.327, 22.746], [1.383, 3.953, 17.123], [6.618, 5.956, 21.273], [1.537, 1.358, 16.855], [10.068, 10.234, 17.381], [10.135, 3.609, 18.878], [4.866, 4.844, 20.983], [6.614, 7.328, 22.741], [6.617, 2.076, 22.736], [3.184, 6.285, 19.107], [3.091, 1.026, 19.079], [4.864, 7.369, 20.786], [3.186, 8.802, 18.908], [4.866, 2.118, 20.782], [10.114, 2.075, 22.741], [1.367, 10.093, 20.981], [3.117, 0.707, 21.267], [1.364, 7.371, 20.792], [10.021, 8.814, 18.899], [8.495, 2.508, 18.722], [8.369, 8.621, 22.372], [3.047, 5.186, 17.296], [3.116, 9.769, 22.794], [1.364, 2.12, 20.784], [4.866, 3.368, 22.368], [10.119, 9.768, 22.797], [10.115, 7.326, 22.75], [1.348, 7.78, 18.76], [10.117, 5.958, 21.276], [1.384, 2.535, 18.605], [1.366, 3.371, 22.37], [6.62, 0.705, 21.266], [3.116, 5.959, 21.275], [6.61, 10.28, 17.43], [10.054, 6.287, 19.072], [1.352, 9.298, 17.349], [6.609, 0.989, 19.056], [6.625, 5.082, 17.336], [4.888, 7.656, 18.665], [4.768, 2.495, 18.747], [6.617, 4.517, 22.796], [6.635, 6.202, 19.126], [6.588, 1.222, 15.567], [8.269, 6.281, 17.109], [4.983, 6.281, 17.155], [10.117, 4.516, 22.798], [3.14, 10.242, 17.421], [3.116, 4.517, 22.798], [8.314, 9.202, 17.083], [0.103, 5.585, 15.197], [1.567, 1.366, 13.269], [2.767, 10.315, 15.253], [4.116, 2.408, 14.565], [8.969, 2.397, 14.452], [1.546, 6.376, 14.464], [3.112, 3.607, 18.927], [6.586, 3.701, 15.436], [8.524, 1.268, 17.081], [5.186, 2.481, 15.708], [1.49, 0.82, 15.002], [7.991, 2.481, 15.67], [1.501, 7.869, 14.974]]}, "structure_after_r2SCAN": {"cell_angstrom": [10.5, 10.5, 28.0], "elements": "O Si O O O O Si O O O Si O O Si O O Si Si Si O O Si O O O Si Si O Si O O O Si O O Si Si O O Si O Si O Si O O O O Si Si O O Si O O Si O O Si O O O O O O O Si O O O Si O O O Hf O O O O O Hf O O Hf O O Hf O O O Hf O O O Hf O O O Hf O Hf O O O O O O O O O O O Hf O O Hf Hf Hf O O Hf O O Hf Hf Hf Hf Hf Hf Hf O O O Hf Hf Hf O O O O O O Hf O O O O O O O V O O O V V V O", "tags": "01001000101100110111010010110011010010011000100000010010000101110110111111221222111211221221211221211122211212222211212222212122211111112111121211111111111111", "positions_angstrom": [[7.891, 5.193, 6.341], [9.315, 1.833, 10.4], [6.822, 0.282, 8.071], [1.609, 0.13, 8.021], [1.837, 1.441, 10.322], [0.536, 1.276, 5.9], [8.693, 3.921, 7.005], [8.406, 7.182, 8.042], [3.496, 8.882, 11.916], [0.491, 7.145, 7.934], [8.881, 4.71, 10.1], [7.795, 1.757, 9.883], [2.058, 3.404, 5.391], [9.74, 7.282, 8.981], [9.753, 6.1, 10.117], [7.038, 8.874, 9.934], [4.563, 2.6, 8.279], [2.207, 8.035, 11.409], [3.74, 4.085, 10.751], [7.366, 5.075, 10.517], [5.439, 8.671, 7.774], [9.87, 9.398, 11.173], [3.94, 5.146, 5.252], [1.858, 6.798, 5.661], [2.979, 5.135, 9.808], [4.308, 0.776, 5.951], [6.024, 5.899, 10.876], [0.872, 8.97, 11.626], [6.03, 9.64, 8.924], [7.02, 7.79, 5.868], [5.989, 9.685, 12.192], [3.895, 0.938, 11.948], [7.302, 1.797, 8.337], [9.778, 8.746, 9.678], [4.41, 7.724, 5.506], [0.564, 7.515, 6.338], [7.048, 8.617, 11.542], [9.622, 7.086, 5.71], [4.414, 2.258, 5.202], [2.552, 1.808, 11.734], [9.68, 0.53, 11.311], [1.221, 1.483, 8.824], [6.127, 2.892, 8.377], [3.434, 6.524, 5.988], [5.01, 4.778, 11.492], [3.928, 3.719, 7.325], [5.436, 10.142, 5.594], [4.317, 1.161, 7.542], [8.194, 6.815, 6.462], [3.628, 3.622, 5.736], [8.135, 2.38, 7.053], [2.007, 6.646, 12.233], [0.884, 2.815, 6.32], [3.536, 6.479, 7.598], [10.131, 1.574, 9.032], [1.424, 10.497, 6.399], [8.848, 4.271, 8.566], [2.868, 0.084, 5.663], [5.616, 8.594, 6.157], [9.491, 3.4, 10.914], [0.703, 9.109, 6.081], [6.505, 7.111, 11.851], [2.788, 3.4, 11.848], [4.823, 10.151, 9.889], [10.112, 3.799, 6.232], [4.076, 2.797, 9.795], [3.561, 6.519, 9.199], [1.507, 2.741, 7.836], [5.14, 6.581, 9.678], [8.594, 8.796, 12.024], [4.545, 10.033, 11.496], [2.616, 7.677, 9.857], [5.261, 9.436, 16.547], [6.95, 9.04, 18.355], [10.454, 0.995, 20.7], [8.707, 10.379, 20.413], [10.481, 1.297, 18.507], [6.955, 10.057, 22.224], [8.706, 7.655, 20.22], [8.702, 2.406, 20.213], [10.553, 5.416, 16.671], [5.008, 3.982, 16.394], [0.263, 10.476, 14.821], [5.204, 8.909, 21.802], [1.714, 6.696, 16.759], [8.949, 3.952, 16.345], [1.703, 8.911, 21.805], [1.703, 5.132, 20.415], [5.05, 1.503, 16.531], [5.204, 10.38, 20.41], [8.703, 3.656, 21.799], [6.97, 3.785, 18.077], [8.704, 5.13, 20.413], [3.188, 5.744, 14.775], [8.668, 7.872, 18.087], [3.455, 2.364, 22.169], [3.458, 7.615, 22.178], [1.714, 4.17, 16.594], [6.954, 6.244, 20.704], [1.678, 1.572, 16.331], [10.373, 10.452, 16.902], [10.457, 3.864, 18.354], [5.202, 5.132, 20.414], [6.951, 7.616, 22.172], [6.953, 2.364, 22.167], [3.517, 6.55, 18.544], [3.416, 1.292, 18.499], [5.2, 7.656, 20.218], [3.549, 9.048, 18.359], [5.202, 2.406, 20.213], [10.45, 2.363, 22.172], [1.703, 10.381, 20.412], [3.453, 0.995, 20.698], [1.7, 7.658, 20.223], [10.34, 9.043, 18.38], [8.819, 2.755, 18.162], [8.705, 8.908, 21.804], [3.377, 5.407, 16.744], [3.452, 10.057, 22.225], [1.7, 2.408, 20.215], [5.202, 3.656, 21.799], [10.456, 10.055, 22.228], [10.451, 7.613, 22.181], [1.694, 8.01, 18.197], [10.453, 6.246, 20.707], [1.702, 2.789, 18.072], [1.702, 3.659, 21.801], [6.956, 0.993, 20.697], [3.452, 6.247, 20.706], [6.954, 10.518, 16.876], [10.392, 6.544, 18.522], [1.689, 9.557, 16.876], [6.936, 1.255, 18.49], [6.952, 5.327, 16.736], [5.234, 7.899, 18.091], [5.109, 2.746, 18.169], [6.953, 4.805, 22.227], [6.964, 6.467, 18.552], [6.943, 1.472, 14.974], [8.603, 6.493, 16.56], [5.317, 6.513, 16.587], [10.453, 4.804, 22.229], [3.502, 10.464, 16.88], [3.452, 4.805, 22.229], [8.627, 9.41, 16.552], [0.348, 5.75, 14.706], [1.568, 1.545, 13.02], [3.067, 10.524, 14.786], [4.529, 2.669, 13.973], [9.336, 2.606, 13.91], [1.8, 6.523, 14.036], [3.457, 3.856, 18.369], [6.96, 3.954, 14.875], [8.825, 1.48, 16.54], [5.564, 2.729, 15.142], [1.649, 0.88, 14.623], [8.344, 2.707, 15.116], [1.783, 8.059, 14.432]]}, "run_times": ["melt and quench of 2 cells with the learned potential PET-MAD, 64 runs (158 atoms): 4,164 to 5,514 s each on 4 vCPUs (AMD EPYC).", "r²SCAN relaxation, 128 runs (158 atoms): 107 to 878 s each on 16 vCPUs (AMD EPYC, Intel Xeon).", "HSE06 single point, 4 runs (158 atoms): 490 to 1,251 s each on 16 vCPUs (AMD EPYC, Intel Xeon)."]}